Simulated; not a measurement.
{"formula": "Y4Mg3Cu2", "space_group": "C2/m", "property": "orbital make-up of the electronic states", "method": {"name": "r²SCAN, with Löwdin's projections of the states", "program": "our DFT code", "known_error": "In our tests on 61 crystals, our DFT code and VASP agreed within 0.05 eV on a centre and 1 point on a share nine times in ten, but another choice of orbitals often changes a share by 10 to 60% of itself, and typically moves a centre by 0.1 eV, or by 0.3 for an early metal's d and 0.7 for a metal's p."}, "notes": ["Our DFT code projects the states on free atoms' orbitals, made orthogonal by Löwdin's method, and our own script averages over energy, so counts and shares are approximate.", "A shell's centre is the mean energy of the middle 80% of its filled states, over all its element's atoms, and its marks are the means around their 10% and 90% points. Its count includes its share of the bonds, so a formally empty shell has one too.", "Energies are from the Fermi level, and states are counted down to −12 eV, or −17 for Y 4d. A shell may have gaps between its marks, so its centre is a mean and needn't be a level. Weight in a distant band can pull a mark far out, and the centre too.", "Densities of states are of both spins, and are converged to about 5%, except beside narrow peaks and in dips. Those at the Fermi level are averaged over about 0.1 eV, so beside a steep edge they take in its tail.", "The rest of the states lies in shells that aren't named, such as most elements' outer s, or in no orbital, as between the atoms. Most metals' empty p shells aren't projected on, so their neighbours' counts and shares take in part of that weight.", "The d shell of Y is wide enough to take in part of the neighbours' states, so its weight in the filled states and at the Fermi level can be too high."], "structure": {"cell": {"a": 14.606, "b": 4.581, "c": 6.778, "beta": 104.69}, "sites": [["Y", "4i", 0.2276, 0, 0.1891], ["Y", "4i", 0.4225, 0, 0.6647], ["Mg", "2a", 0, 0, 0], ["Mg", "4i", 0.1029, 0, 0.6814], ["Cu", "4i", 0.3918, 0, 0.0599]], "relaxed_in": "r²SCAN", "starting_structure": "a calculated one from the Alexandria database"}, "values": {"filled_shells": {"Y 4d": {"electrons_per_atom": 2.4, "centre_eV": -1.34, "lower_mark_eV": -3.6, "upper_mark_eV": -0.2}, "Cu 3d": {"electrons_per_atom": 9.7, "centre_eV": -3.33, "lower_mark_eV": -3.6, "upper_mark_eV": -3.0}}, "states_at_the_fermi_level_per_eV_per_atom": 0.67, "mean_states_per_eV_per_atom_in_ranges_from_the_fermi_level": {"−1.5 to 0 eV": 0.69, "−0.3 to 0 eV": 0.63, "0 to 0.3 eV": 0.79, "0 to 1.5 eV": 0.8}, "shares_at_the_fermi_level_percent": {"Y 4d": 71, "Cu 3d": 3, "the rest": 26}, "states_at_the_fermi_level_per_eV_per_atom_of_its_element": {"Y 4d": 1.07, "Cu 3d": 0.11}}, "ground_state": {"method": "r²SCAN", "program": "our DFT code", "energy_above_hull_meV_per_atom": 82, "magnetic_order": "none"}, "notes_on_the_results": {"notes": ["Within 1.5 eV of the Fermi level the density of states, per eV and atom and averaged over about 0.1 eV, is highest (1.10) at −0.60 eV. It stays above half of that from −1.03 to +0.38 eV. Within 1.5 eV of the Fermi level it is lowest (0.44) at −1.45 eV."]}, "run_times": {"this_property": ["Our DFT code, r²SCAN single point with density of states (9 atoms, 384 k-points, 2,250-point k-mesh for the density of states): 46 s on 16 vCPUs (AMD EPYC)."]}}